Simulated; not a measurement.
{"material": "amorphous SiO₂/largely crystalline HfO₂ with an oxide layer of 50% Al and 50% Ba", "family": "dipole layers between amorphous silica and largely crystalline hafnia", "design": {"dopant": "Ba", "codopant": "Al", "share": 50}, "added_cations_1e14_per_cm2": {"Al": 3.63, "Ba": 3.63}, "method": "Learned potentials made this structure. NEP89 quenched the two films, and PET-MAD relaxed them, and then, with every mass set to 25 u, melted the middle of the stack at 5000 K, held it at 3200 K for 4.5 ps, cooled it to 1400 K in 9 ps and then to 100 K, and relaxed it. r²SCAN at 500 eV (PAW, Γ point, dipole correction) then relaxed it for up to 12 steps, towards 0.12 eV/Å. Atoms tagged 0 stayed where the potentials put them, and those tagged 2 moved as one body. The undoped stacks' and crystalline oxides' values were calculated beforehand in the DFT code, with the same PAW files. A threshold shift is the vacuum step of a blank, which is the same stack with a layer of HfO₂, less this stack's.", "check_against_measurements": "This method missed its check: for six elements, differences between mean shifts were 0.32 V off, where 0.25 was allowed and predicting no change gives 0.44. That supports a large change's direction, and not its size. The other quantities are unchecked. Measured with Al alone, in other stacks: +40 mV for each 10¹⁴/cm² (Suarez-Segovia et al., IEEE Electron Device Letters), and +0.12 V for 0.56 nm of its oxide (Zheng et al., IEEE Transactions on Electron Devices, 2022). No measured shift was compared for Ba.", "limits": "There is no silicon channel, gate metal or fixed charge, and the layer was put at the interface by hand. The potentials have no explicit long-range electrostatics. PET-MAD's energies favour large dipoles more than r²SCAN's do, so it probably exaggerates differences between layers. The slab's free faces can set its gap. The melt's height is fixed by an assumed volume for each oxide, which the added thickness mostly repeats.", "note": "This is one small glass. Its step scatters from glass to glass by 0.6 to 1.2 V, depending on the layer, so only the mean of many is a prediction. A state's shares are as the DFT code divides it among the atoms, and another division would give other shares.", "zero_of_the_shifts": "The blank only adds HfO₂ to HfO₂, which should shift nothing, yet its vacuum step lies 0.26 ± 0.05 V from that of the stack with no layer, for an unknown cause. So the zero of these shifts is unsure by about that much, and those from the blank were mostly more negative than the measured ones.", "threshold_shift_of_all_cells_V": {"mean": -0.695, "standard_error": 0.081, "cells": 128, "mean_from_the_stack_with_no_layer": -0.43}, "r2SCAN": {"vacuum_step_hafnia_less_silica_eV": -0.225, "slab_gap_eV": 4.186, "highest_filled_state_shares": {"Si": 0.0, "O": 0.95, "Hf": 0.05, "Ba": 0.0, "Al": 0.0}, "lowest_empty_state_shares": {"Si": 0.01, "O": 0.38, "Hf": 0.59, "Ba": 0.01, "Al": 0.01}, "threshold_shift_V": -1.016, "largest_force_left_eV_per_angstrom": 0.107, "dopants": {"Al": {"effective_coordination_number": 4.23, "oxygen_bond_angstrom": 1.799, "share_of_its_oxygens_on_Si": 0.6, "share_of_its_oxygens_on_Hf": 0.53}, "Ba": {"effective_coordination_number": 6.37, "oxygen_bond_angstrom": 2.79, "share_of_its_oxygens_on_Si": 0.55, "share_of_its_oxygens_on_Hf": 0.73}}, "Si_O_Si_bridges": 38, "oxygens_on_one_Si": 20, "O_O_bonds": 0}, "structure_from_the_learned_potentials": {"cell_angstrom": [10.5, 10.5, 29.0], "elements": "Si Si O O O O Si Si O Si Si Si O O Si O O O O O Si Si Si O Si Si O O Si Si O Si O O O O O Si Si O O O O O O O O O O O Si O Si O O O Si O O O Si O O O O O O O O Si Si O O O O O Hf Hf Hf O O O Hf O O O O O Hf O Hf O Hf O O O O Hf O O Hf O Hf Hf Hf O O Hf Hf O Hf O O O O O Hf O O O O O Hf Hf Hf O Hf O Hf O O O O O O Hf O O O O O Hf O Hf O Ba Al O O Al O O Al O O O O O Ba Ba Al Ba", "tags": "111011101000100000101010100111110001000011100110010010100101111001100101112111111212122221212121122212221112112222121112212121122211112222221121111111111111111111", "positions_angstrom": [[7.948, 9.944, 14.334], [7.963, 1.192, 9.177], [1.92, 5.728, 9.567], [2.651, 1.291, 7.187], [8.738, 0.79, 14.071], [5.155, 7.898, 13.062], [1.58, 1.609, 10.8], [8.625, 1.405, 6.078], [0.065, 5.403, 15.782], [2.862, 2.906, 7.118], [1.826, 6.92, 8.471], [10.411, 3.842, 6.028], [3.474, 6.001, 13.813], [6.499, 3.457, 7.351], [7.624, 4.631, 7.395], [4.256, 3.054, 6.196], [7.015, 5.874, 6.571], [8.949, 10.359, 5.655], [5.556, 10.405, 11.582], [7.37, 8.236, 5.53], [3.906, 0.126, 11.799], [3.783, 0.12, 7.225], [2.555, 4.276, 9.951], [3.461, 9.398, 6.194], [4.407, 7.271, 14.311], [7.291, 8.768, 8.736], [8.755, 1.414, 7.721], [7.341, 2.831, 13.167], [0.017, 3.973, 16.505], [7.692, 3.95, 10.24], [1.511, 0.475, 9.62], [3.637, 4.568, 12.964], [2.096, 7.242, 5.324], [6.136, 8.044, 7.846], [7.091, 1.838, 5.592], [2.487, 3.625, 13.602], [9.135, 4.276, 6.941], [0.604, 6.722, 5.812], [6.324, 7.329, 6.382], [3.176, 3.6, 8.576], [10.413, 3.259, 13.563], [8.974, 3.488, 16.727], [7.155, 2.516, 9.609], [7.843, 4.937, 8.959], [9.776, 2.42, 5.446], [7.466, 8.333, 10.265], [1.577, 8.354, 9.187], [1.421, 3.504, 6.611], [3.222, 7.095, 7.647], [9.03, 3.59, 11.066], [3.409, 7.758, 6.169], [8.639, 8.682, 7.777], [6.739, 4.325, 12.912], [4.869, 7.239, 5.66], [3.086, 9.42, 11.082], [10.0, 7.893, 5.547], [8.78, 8.806, 6.128], [0.403, 1.296, 11.799], [7.026, 10.352, 8.984], [6.662, 4.624, 11.297], [1.295, 2.656, 14.17], [7.519, 5.395, 13.812], [1.448, 3.165, 10.351], [5.224, 0.85, 7.0], [3.758, 9.966, 8.686], [1.642, 1.107, 14.121], [3.423, 4.603, 11.329], [0.204, 5.249, 5.191], [0.657, 6.54, 7.429], [2.445, 9.648, 9.609], [5.748, 2.313, 6.479], [8.459, 0.69, 10.724], [6.241, 6.034, 20.149], [6.183, 2.451, 20.194], [7.921, 2.506, 23.803], [1.222, 0.825, 18.24], [10.328, 7.839, 19.627], [5.257, 4.267, 19.578], [7.644, 9.518, 18.63], [6.276, 9.526, 20.174], [3.795, 3.288, 16.348], [2.671, 6.011, 23.797], [2.209, 9.518, 18.299], [10.363, 2.509, 23.746], [0.976, 2.462, 20.237], [7.923, 6.005, 23.798], [2.664, 9.51, 23.801], [10.316, 7.762, 21.789], [9.068, 7.758, 23.376], [8.981, 5.119, 18.895], [6.481, 9.506, 22.276], [3.988, 5.798, 19.119], [9.068, 0.755, 23.378], [3.761, 8.127, 17.806], [7.594, 4.253, 21.987], [6.505, 4.006, 17.991], [6.266, 8.066, 17.981], [3.815, 0.757, 23.376], [5.067, 0.756, 21.791], [7.596, 0.754, 21.99], [2.662, 2.174, 17.395], [5.067, 7.755, 21.789], [3.815, 7.759, 23.373], [3.817, 4.258, 23.378], [10.214, 0.858, 19.605], [3.723, 9.724, 19.681], [0.993, 3.945, 17.887], [1.231, 6.011, 22.27], [9.177, 2.099, 12.476], [0.939, 9.49, 16.253], [6.481, 6.005, 22.275], [7.595, 7.757, 21.988], [5.067, 4.256, 21.793], [10.318, 0.757, 21.79], [9.077, 8.107, 17.9], [10.364, 6.01, 23.743], [4.94, 7.579, 19.568], [3.442, 8.402, 15.087], [1.053, 2.864, 15.8], [2.345, 7.761, 21.982], [2.346, 0.76, 21.985], [9.072, 0.183, 17.687], [6.48, 2.503, 22.276], [4.982, 9.118, 16.635], [1.228, 9.51, 22.271], [9.066, 2.529, 19.369], [5.025, 0.778, 19.649], [10.359, 9.51, 23.746], [1.232, 2.509, 22.273], [2.67, 2.51, 23.802], [6.313, 10.072, 14.894], [1.195, 7.794, 18.23], [0.803, 6.044, 20.177], [8.672, 8.921, 15.348], [5.106, 9.506, 23.744], [9.068, 4.254, 23.374], [5.112, 2.506, 23.75], [5.114, 6.01, 23.749], [7.916, 9.506, 23.809], [2.346, 4.259, 21.987], [1.015, 9.496, 20.083], [0.05, 4.225, 19.729], [10.318, 4.255, 21.788], [1.881, 9.645, 14.478], [3.875, 2.412, 19.005], [7.738, 6.24, 16.433], [9.764, 9.35, 16.701], [3.483, 0.221, 16.916], [6.024, 0.193, 17.844], [7.28, 9.857, 11.118], [5.138, 4.104, 13.363], [3.155, 1.489, 11.37], [5.608, 9.548, 13.269], [9.023, 9.586, 20.053], [3.945, 10.356, 13.399], [0.858, 8.436, 13.497], [7.469, 9.372, 12.852], [5.383, 7.146, 15.617], [2.612, 5.969, 16.839], [6.07, 2.402, 15.653], [8.187, 3.637, 18.334], [10.111, 6.181, 13.267]]}, "structure_after_r2SCAN": {"cell_angstrom": [10.5, 10.5, 29.0], "elements": "Si Si O O O O Si Si O Si Si Si O O Si O O O O O Si Si Si O Si Si O O Si Si O Si O O O O O Si Si O O O O O O O O O O O Si O Si O O O Si O O O Si O O O O O O O O Si Si O O O O O Hf Hf Hf O O O Hf O O O O O Hf O Hf O Hf O O O O Hf O O Hf O Hf Hf Hf O O Hf Hf O Hf O O O O O Hf O O O O O Hf Hf Hf O Hf O Hf O O O O O O Hf O O O O O Hf O Hf O Ba Al O O Al O O Al O O O O O Ba Ba Al Ba", "tags": "111011101000100000101010100111110001000011100110010010100101111001100101112111111212122221212121122212221112112222121112212121122211112222221121111111111111111111", "positions_angstrom": [[7.99, 9.807, 14.259], [7.97, 1.184, 9.173], [1.926, 5.719, 9.556], [2.651, 1.291, 7.187], [8.756, 0.67, 13.993], [5.175, 7.773, 12.976], [1.61, 1.584, 10.779], [8.625, 1.405, 6.078], [0.119, 5.226, 15.692], [2.862, 2.906, 7.118], [1.826, 6.92, 8.471], [10.411, 3.842, 6.028], [3.491, 5.874, 13.76], [6.499, 3.457, 7.351], [7.624, 4.631, 7.395], [4.256, 3.054, 6.196], [7.015, 5.874, 6.571], [8.949, 10.359, 5.655], [5.579, 10.35, 11.537], [7.37, 8.236, 5.53], [3.935, 0.082, 11.777], [3.783, 0.12, 7.225], [2.555, 4.264, 9.943], [3.461, 9.398, 6.194], [4.448, 7.134, 14.232], [7.291, 8.768, 8.736], [8.755, 1.414, 7.721], [7.334, 2.709, 13.081], [0.064, 3.794, 16.409], [7.7, 3.926, 10.226], [1.528, 0.472, 9.583], [3.654, 4.451, 12.918], [2.096, 7.242, 5.324], [6.136, 8.044, 7.846], [7.091, 1.838, 5.592], [2.496, 3.492, 13.504], [9.135, 4.276, 6.941], [0.604, 6.722, 5.812], [6.324, 7.329, 6.382], [3.176, 3.6, 8.576], [10.432, 3.138, 13.521], [9.031, 3.285, 16.61], [7.153, 2.5, 9.59], [7.843, 4.937, 8.959], [9.776, 2.42, 5.446], [7.478, 8.311, 10.243], [1.563, 8.354, 9.174], [1.421, 3.504, 6.611], [3.222, 7.095, 7.647], [9.04, 3.552, 11.041], [3.409, 7.758, 6.169], [8.639, 8.682, 7.777], [6.741, 4.212, 12.874], [4.869, 7.239, 5.66], [3.084, 9.39, 11.068], [10.0, 7.893, 5.547], [8.78, 8.806, 6.128], [0.426, 1.237, 11.754], [7.026, 10.352, 8.984], [6.653, 4.57, 11.274], [1.324, 2.505, 14.083], [7.542, 5.254, 13.778], [1.456, 3.146, 10.346], [5.224, 0.85, 7.0], [3.758, 9.966, 8.686], [1.682, 0.962, 14.016], [3.454, 4.558, 11.288], [0.204, 5.249, 5.191], [0.657, 6.54, 7.429], [2.444, 9.638, 9.602], [5.748, 2.313, 6.479], [8.483, 0.668, 10.698], [6.295, 5.826, 20.023], [6.237, 2.247, 20.072], [7.958, 2.299, 23.685], [1.273, 0.633, 18.125], [10.382, 7.628, 19.508], [5.3, 4.054, 19.464], [7.698, 9.313, 18.524], [6.317, 9.324, 20.057], [3.814, 3.113, 16.235], [2.708, 5.804, 23.678], [2.258, 9.324, 18.2], [10.399, 2.302, 23.628], [1.017, 2.258, 20.111], [7.96, 5.798, 23.68], [2.701, 9.303, 23.682], [10.353, 7.554, 21.671], [9.104, 7.551, 23.257], [9.02, 4.905, 18.764], [6.517, 9.299, 22.157], [4.044, 5.593, 18.996], [9.105, 0.548, 23.26], [3.826, 7.945, 17.716], [7.63, 4.045, 21.868], [6.551, 3.789, 17.869], [6.334, 7.861, 17.876], [3.851, 0.55, 23.258], [5.104, 0.549, 21.673], [7.633, 0.546, 21.872], [2.708, 1.977, 17.29], [5.104, 7.548, 21.671], [3.852, 7.552, 23.255], [3.854, 4.051, 23.259], [10.265, 0.656, 19.492], [3.761, 9.556, 19.573], [1.041, 3.764, 17.784], [1.268, 5.804, 22.152], [9.187, 2.018, 12.438], [0.989, 9.3, 16.154], [6.518, 5.798, 22.156], [7.632, 7.55, 21.87], [5.104, 4.049, 21.674], [10.355, 0.55, 21.672], [9.137, 7.906, 17.777], [10.4, 5.803, 23.625], [5.007, 7.365, 19.457], [3.499, 8.268, 15.003], [1.096, 2.684, 15.708], [2.382, 7.554, 21.863], [2.383, 0.553, 21.866], [9.123, -0.018, 17.578], [6.517, 2.296, 22.158], [5.037, 8.946, 16.555], [1.265, 9.303, 22.152], [9.107, 2.318, 19.254], [5.074, 0.58, 19.546], [10.396, 9.303, 23.627], [1.268, 2.302, 22.154], [2.706, 2.303, 23.683], [6.365, 9.903, 14.831], [1.252, 7.597, 18.115], [0.843, 5.837, 20.057], [8.742, 8.76, 15.219], [5.142, 9.299, 23.625], [9.105, 4.047, 23.255], [5.148, 2.299, 23.631], [5.15, 5.803, 23.631], [7.953, 9.299, 23.69], [2.382, 4.052, 21.868], [1.058, 9.297, 19.96], [0.083, 4.021, 19.618], [10.354, 4.048, 21.669], [1.935, 9.495, 14.398], [3.934, 2.226, 18.883], [7.784, 6.036, 16.368], [9.814, 9.155, 16.594], [3.535, 0.045, 16.792], [6.077, -0.002, 17.734], [7.296, 9.835, 11.087], [5.146, 3.972, 13.316], [3.188, 1.452, 11.346], [5.637, 9.416, 13.205], [9.065, 9.37, 19.95], [4.0, 10.261, 13.364], [0.932, 8.303, 13.387], [7.491, 9.274, 12.775], [5.427, 6.974, 15.521], [2.674, 5.778, 16.751], [6.087, 2.218, 15.602], [8.232, 3.418, 18.214], [10.143, 6.033, 13.226]]}, "run_times": ["melt and quench of 2 cells with the learned potential PET-MAD, 64 runs (162 atoms): 2,515 to 5,271 s each on 4 vCPUs (AMD EPYC, Intel Xeon).", "r²SCAN relaxation, 128 runs (162 atoms): 84 to 915 s each on 16 vCPUs (AMD EPYC, Intel Xeon).", "HSE06 single point, 4 runs (162 atoms): 379 to 1,149 s each on 16 vCPUs (AMD EPYC, Intel Xeon)."]}